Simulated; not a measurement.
{"formula": "Nb5Si3", "space_group": "I4/mcm", "property": "relaxed structure and ground state", "method": {"name": "r²SCAN", "program": "VASP 6.6.1", "in_general": "The crystal is relaxed with density functional theory in VASP, a plane-wave PAW code, using r²SCAN, a meta-GGA functional, with spin. DFT starts from a learned potential's guess (PET-MAD or PET-OMat) where that lies near the starting structure, and from the starting structure too where the guess goes far. A few collinear magnetic orders are tried wherever a moment survives, and the relaxation keeps the starting symmetry unless such an order lowers it. All this is at 0 K, for perfectly ordered crystals, without zero-point energy, spin–orbit coupling, a Hubbard U or long-range dispersion forces. VASP gives the energies, forces and stresses, and our own optimiser moves the atoms and the cell, with the stress corrected for the finite cutoff."}, "structure": {"cell": {"a": 6.586, "c": 11.881}, "sites": [["Nb", "4c", 0, 0, 0], ["Nb", "16l", 0.1664, 0.6664, 0.1487], ["Si", "4a", 0, 0, 0.25], ["Si", "8h", 0.3714, 0.8714, 0]], "relaxed_in": "r²SCAN", "starting_structure": "a measured one from the Crystallography Open Database", "before_relaxation": {"space_group": "I4/mcm", "cell": {"a": 6.57, "c": 11.884}, "sites": [["Nb", "4c", 0, 0, 0], ["Nb", "16l", 0.166, 0.666, 0.15], ["Si", "4a", 0, 0, 0.25], ["Si", "8h", 0.375, 0.875, 0]]}}, "values": {"volume_Å3_per_atom": 16.11, "density_g_per_cm3": 7.07, "formation_energy_eV_per_atom": -0.738, "cohesive_energy_eV_per_atom": 6.49, "band_gap_eV": 0.0, "magnetic_order": "none"}, "measured": ["Measured at an unlisted temperature: a = 6.570 Å and c = 11.884 Å (Monatshefte für Chemie 86, 859, 1955; COD 1528784). The relaxed volume is 0.5% larger. In the measured cell, the relaxed fractional coordinates put every atom within 0.04 Å of its measured place."], "notes_on_the_results": {"notes": ["Relaxed Nb₅Si₃: space group I4/mcm, 16 atoms in the primitive cell, 16.11 Å³ per atom, 7.07 g/cm³", "Neighbours: Nb1 has 6 Si (4 at 2.59 and 2 at 2.97 Å) and 8 Nb at 3.03 Å. Nb2 has 5 Si (1 at 2.60, 2 at 2.64 and 2 at 2.73 Å) and 11 Nb at 2.87 to 3.53 Å. Si1 has 10 Nb (8 at 2.73 and 2 at 2.97 Å). Si2 has 1 Si at 2.40 Å and 8 Nb (2 at 2.59, 2 at 2.60 and 4 at 2.64 Å).", "Formation energy: −0.738 eV per atom, from bcc Nb (space group Im-3m) and Si (space group Fd-3m).", "Cohesive energy: 6.49 eV per atom, from free atoms. The elements' own are Nb 6.40, Si 4.67. These all leave out spin–orbit coupling, which usually lowers a free atom's energy more than a bound one's, and so would probably lower the crystal's cohesive energy by up to about 0.06 eV per atom.", "Magnetism: no moments. No lower state came from starting with parallel spins.", "Band gap (r²SCAN): none, so it is a metal. The density of states at the Fermi level, averaged over about 0.1 eV, is 0.36 per eV per atom."]}, "run_times": {"this_calculation": ["VASP, r²SCAN single point, 3 runs (16 atoms, light settings): from 4.7 min (16 k-points, spin-polarised) to 11 min (5×5×5 k-mesh, spin-polarised) on 4 vCPUs (AMD EPYC), summing to 22 min.", "VASP, r²SCAN single point (16 atoms, 200 k-points): 3.7 min on 16 vCPUs (AMD EPYC).", "The learned potential PET-OMat, finite-difference Hessian to precondition DFT's relaxation, 2 runs (16 atoms): 12 to 13 s each on 4 vCPUs.", "VASP, r²SCAN relaxation, 2 runs (16 atoms, 2 steps): 3.5 min (75 k-points) and 4.7 min (200 k-points) on 16 vCPUs (AMD EPYC).", "VASP, r²SCAN single point with band energies (16 atoms, 200 k-points, bands at 61 k-points): 15 min on 16 vCPUs (AMD EPYC).", "Together these used 8.7 vCPU-hours."]}}